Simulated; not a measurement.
{"formula": "CoPd5P", "space_group": "P4/mmm", "property": "relaxed structure and formation energy", "method": {"name": "r²SCAN", "program": "dft", "known_error": "On magnetic metals in our tests, it missed measured formation enthalpies by 0.08 eV per atom and volumes by 2% on average. Its competing phases and elements may have used any of our builds. Put on one zero, their energies agreed within 0.13 meV per atom in nine of ten, but about one magnetic run in fifty ended in another state."}, "notes": ["A learned potential took the relaxation's first steps, and DFT finished it. No distortion of lower symmetry was looked for, except any that an order of spins or orbitals brings, so the crystal may be unstable against one.", "The hull is built from a list of measured and predicted phases of these elements, in the same method. Most of those were relaxed by a learned potential and then loosely by DFT, which in a few left the potential's cell as it was.", "In our tests the cohesive energies of 22 transition metals missed by 0.4 eV per atom on average, and a compound carries its elements' errors in proportion.", "The states at the Fermi level are averaged over about 0.1 eV.", "A label such as Pd1 counts that element's sites, in the structure's order.", "Our list of phases has no other structure of this formula, so none was compared.", "r²SCAN puts the magnetic metals Cr, Fe and Co too low in energy beside many of their compounds, so one that has been made can seem unstable, most of all where that element is among its competing phases. In our tests, the formation energies of CoSb, Co₂P, Zr₂Co, HfCo₂, FeGe, FeSi and Cr₃Si lay about 0.1 to 0.2 eV per atom above measured ones, but those of Pt's alloys with Cr or Fe (CrPt₃, FePt, FePt₃ and Fe₃Pt) lay about as far below.", "r²SCAN can give a metal moments that are too large, or that the real one lacks, and can choose the wrong order."], "caution": "Some of these results are doubtful; see the notes after them.", "values": {"formation_energy_eV_per_atom": -0.302, "energy_above_hull_meV_per_atom": 16, "cohesive_energy_eV_per_atom": 4.39, "band_gap_eV": 0.0, "states_at_fermi_level_per_eV_per_atom": 0.28, "unenhanced_sommerfeld_coefficient_mJ_per_K2_per_mol_of_atoms": 0.66, "density_g_per_cm3": 10.09, "volume_Å3_per_atom": 14.62, "magnetic_order": "ferromagnetic", "kind_of_order_is_decided_in_this_method": false, "net_moment_μB_per_formula_unit": 2.94, "dimensions_of_bonding": 3, "is_polar": false, "nearest_neighbours_Å": {"Pd–P": 2.41, "Co–Pd": 2.75}, "neighbours": {"Co": "12 Pd (4 at 2.75 and 8 at 2.77 Å) [cuboctahedron]", "Pd1": "4 Co at 2.75 Å and 8 Pd at 2.77 Å [cuboctahedron]", "Pd2": "2 P at 2.41 Å (108° apart), 7 Pd (4 at 2.75, 2 at 2.77 and 1 at 2.84 Å) and 2 Co at 2.77 Å", "P": "8 Pd at 2.41 Å [PPd₈ cube]"}, "shortest_distances_of_other_pairs_Å": {"Co–Co": 3.88}, "lowest_mixture_of_other_formulas": [{"formula": "Pd6P", "space_group": "P2_1/c", "share_of_atoms": 0.667, "formation_energy_eV_per_atom": -0.331, "structure_is_from": "the Materials Project"}, {"formula": "Pd3P", "space_group": "Pnma", "share_of_atoms": 0.191, "formation_energy_eV_per_atom": -0.509, "structure_is_from": "the Materials Project"}, {"formula": "Co", "share_of_atoms": 0.143}], "energy_above_that_mixture_meV_per_atom": 16}, "structure": {"cell": {"a": 3.883, "c": 6.789}, "sites": [["Co", "1a", 0, 0, 0], ["Pd", "1c", 0.5, 0.5, 0], ["Pd", "4i", 0, 0.5, 0.2905], ["P", "1d", 0.5, 0.5, 0.5]], "relaxed_in": "r²SCAN", "before_relaxation": {"source": "a calculated one from the Alexandria database", "space_group": "P4/mmm", "cell": {"a": 3.909, "c": 6.825}, "sites": [["Co", "1a", 0, 0, 0], ["Pd", "1c", 0.5, 0.5, 0], ["Pd", "4i", 0, 0.5, 0.2897], ["P", "1d", 0.5, 0.5, 0.5]]}}, "notes_on_the_results": {"notes": ["The formation energy is relative to ferromagnetic fcc Co (lower in r²SCAN than its usual form), fcc Pd (ferromagnetic in r²SCAN, unlike the real metal; the moments lower that metal by about 10 meV per Pd atom) and black P (measured enthalpies usually start from red P or else from white P, which lies higher).", "The magnetic order is undecided, since the lowest states are too close to rank with confidence.", "Its electrons could fill whole bands, but these overlap the next by at least 1.65 eV."]}, "run_times": {"relaxation_and_ground_state": ["The learned potential PET-OMat, first guess at the structure, which DFT may not use (7 atoms): 11 s on 4 vCPUs (AMD EPYC).", "r²SCAN single point, 12 runs: from 7 s (7 atoms, 392 k-points, light settings) to 28 s (7 atoms, 1,024 k-points, spin-polarised) on 4 vCPUs (AMD EPYC), summing to 3.3 min.", "r²SCAN single point, 5 runs (spin-polarised): from 13 s (14 atoms, 250 k-points, light settings) to 91 s (28 atoms, 256 k-points) on 16 vCPUs (AMD EPYC), summing to 3.0 min.", "r²SCAN relaxation, 3 runs (spin-polarised): from 10 s (7 atoms, 384 k-points, 4 steps) to 59 s (28 atoms, 100 k-points, 5 steps) on 16 vCPUs (AMD EPYC), summing to 91 s.", "r²SCAN single point with band energies (7 atoms, 1,024 k-points, bands at 205 k-points, spin-polarised): 18 s on 16 vCPUs (AMD EPYC).", "Together these used 91 vCPU-minutes."]}}